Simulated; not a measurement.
{"formula": "Sb2Te3", "space_group": "R-3m", "property": "point defect", "of": {"defect": "I on Te's site", "site": ["Te", "6c", 0, 0, 0.2148]}, "method": {"name": "r²SCAN+rVV10 supercell at one k-point, searched from several starting structures in PBEsol, corrected for its size, and set against HSE06's band edges, with the energies of the states that are stable or nearly so from a larger supercell of 95 atoms", "program": "VASP 6.6.1, with our DFT code for the band edges and the permittivity, and pydefect 0.10.1 for the correction", "known_error": "Twenty donors' levels were 0.15 eV from measured ones on average, but the seven deeper than 0.1 eV were 0.4 off and the worst 1.4; formation energies were 0.5 eV off for Schottky and Frenkel pairs, nearly all in halides, and a like calculation of neutral oxygen vacancies was 0.8 eV off; those tests had no larger supercell."}, "notes": ["I₂ is taken as no richer than at 1000 K and 1 bar, and all else is at 0 K.", "A DX centre isn't ruled out, since the search has missed that deep state of charge −1 in other such donors. Only the nearest neighbours are listed, so longer bonds may be left out. An element's sites are numbered in the order in which the structure lists them.", "The remaining notes are on the crystal's structure and ground state.", "The ground state's two gaps alone don't show whether spin–orbit coupling has inverted the bands.", "Without spin–orbit coupling, a narrow gap in r²SCAN+rVV10 of a compound of Sb, Te, Hg or Tl can be too wide as well as too narrow.", "With spin–orbit coupling a gap in r²SCAN+rVV10 is usually too narrow, unless the bands are inverted, so it needn't be nearer the real one than the gap without."], "caution": "The crystal's structure or ground state is in some doubt; see the notes after the results.", "structure": {"cell": {"a": 4.284, "c": 30.999}, "sites": [["Sb", "6c", 0, 0, 0.3971], ["Te", "3a", 0, 0, 0], ["Te", "6c", 0, 0, 0.2148]], "relaxed_in": "r²SCAN+rVV10", "starting_structure": "a measured one from the Crystallography Open Database"}, "values": {"host_band_gap_eV": 0.43, "stable_charges": [1, 0], "transition_levels": [{"charges": "+1/0", "above_valence_band_eV": 0.43, "below_conduction_band_eV": 0.0, "kind": "shallow donor"}], "formation_energy_with_fermi_level_at_valence_band_top_eV": {"+1": 0.68, "0": 1.12}, "formation_energy_with_fermi_level_in_mid_gap_eV": 0.9, "growth_for_these_energies": {"favours_the_defect": "most", "chemical_potentials_from_elements_at_0_K_eV": {"I": -1.06, "Te": -0.22}, "in_equilibrium_with": ["I₂ gas at 1000 K and 1 bar", "elemental Sb"]}}, "ground_state": {"method": "r²SCAN+rVV10", "program": "our DFT code", "energy_above_hull_meV_per_atom": 0, "magnetic_order": "none"}, "notes_on_the_results": {"notes": ["Charges from +1 to −1 were calculated, in a supercell of 50 atoms whose images lie 11.3 Å apart. There, at one mean-value k-point, away from Γ, VASP relaxed 17 defect structures with PBEsol, and then, with r²SCAN+rVV10, the best at each charge that the defect held. A relaxation stops, often at its first step in the second functional, once it is predicted to gain under 4 meV more in the first or 8 meV in the second, and that gain is counted. One that runs out of steps may have up to 50 meV left. The size correction (after Kumagai and Oba) uses a static permittivity of 26 to over 200 by axis, from our DFT code's perturbation theory with r²SCAN. That functional gives this crystal a direct gap of only 0.31 eV, so the permittivity is a rough one, from a coarse k-mesh that avoids the points of high symmetry. Each of two sites of Te had its own search through the charges. The numbers here are for the site Te2, on which the defect costs least in r²SCAN+rVV10, to within 0.05 eV, at a charge of +1.", "Aligned by the mean electrostatic potential, HSE06's valence-band top lies 0.12 eV below r²SCAN+rVV10's, and its conduction-band bottom 0.04 eV above r²SCAN+rVV10's, whose gap is 0.28 eV with the supercell's settings. These values leave out spin–orbit coupling, which narrows the ground state's gap by 0.20 eV. Unless it is said below, a deep level stays put while those edges move, so its depth changes by that edge's shift.", "With r²SCAN+rVV10, VASP also relaxed the states that are stable or nearly so in a larger supercell, of 95 atoms whose images lie 14.9 Å apart, and corrected them likewise. That changed their energies by −0.02 eV at +1. The results include those changes, while the structures and any other state's energy are the first cell's. Counting from the valence-band top, the first cell alone gave (+1/0) shallow, under 0.01 eV from the conduction-band bottom by a hydrogen-like model.", "The level (+1/0) is shallow: no deeper state of its electron was found by a search that began in PBEsol, and a hydrogen-like model with a calculated band mass of 0.27 free-electron masses binds it by under 0.01 eV.", "At a charge of +1, it has 3 Sb at 3.20 to 3.23 Å and 3 Te at 3.86 to 3.91 Å, where Te had 3 Sb at 3.00 Å and 3 Te at 3.88 Å.", "The levels on the other site are only for information, and are from r²SCAN+rVV10's energies in the first supercell, counted from HSE06's valence-band top. On Te1 it costs 0.05 eV more in mid-gap, and has (+1/0) shallow, under 0.01 eV from the conduction-band bottom by a hydrogen-like model.", "The remaining notes are on the crystal's structure and ground state.", "Learned potentials relaxed some other structures of this formula and put them higher, and DFT didn't calculate them, so one may still be lower."]}, "run_times": {"this_property": ["Our DFT code, r²SCAN single point, 2 runs (5 atoms): 3 s (64 k-points) and 5 s (338 k-points) on 4 vCPUs (AMD EPYC 9R45).", "Our DFT code, r²SCAN single point with band energies (5 atoms, 169 k-points, bands at 88 k-points): 3 s on 16 vCPUs (Intel Xeon).", "Our DFT code, r²SCAN single point with band energies, 4 runs (5 atoms): from 3 s (121 k-points, bands at 4 k-points) to 5 s (169 k-points, bands at 23 k-points) on 4 vCPUs, summing to 16 s.", "Our DFT code, HSE06 single point with band energies (5 atoms, 100 k-points, bands at 8 k-points): 64 s on 16 vCPUs (AMD EPYC).", "Our DFT code, r²SCAN DFPT permittivity and Born charges with their ground state (5 atoms, 50 k-points): 73 s on 4 vCPUs (AMD EPYC).", "Our DFT code, r²SCAN DFPT Γ-point phonons with their ground state (5 atoms, 50 k-points): 2.5 min on 4 vCPUs (AMD EPYC).", "pydefect, finite-size charge corrections, 16 runs: 2 to 5 s each on 4 vCPUs, summing to 46 s.", "Its runs, timed or not, include those on the perfect crystal, and any on an element, but not those behind its hull of competing phases."]}}